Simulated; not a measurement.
{"formula": "Ca2AgSi3", "space_group": "Fmmm", "property": "surface energy and work function", "of": {"face": "(0 0 1)", "termination": "half a plane of Ca, with AgSi at 1.23 Å beneath it as cut"}, "method": {"name": "r²SCAN on a slab", "program": "dft", "known_error": "In our r²SCAN tests, work functions were 0.2 eV too low on average and up to 0.7 (37 faces of 16 crystals), and five elements' mean surface energies within 21% of measurement; compounds' are untested."}, "notes": ["Those differ slightly, which adds to the error of any difference between the runs, and can by itself fail a check.", "The surface stress is rough: in our test on one face of a metal, it went from 0.8 to 1.9 N/m with the mesh and the thickness.", "The cut leaves half of one plane on each side, and a face that ends in a whole plane can have very different values.", "The cut breaks 22.3 Ca–Si (3.25 Å), 11.1 Ca–Ag (3.23 Å) and 5.6 Ag–Si (2.46 Å) bonds per nm², for the two new faces together.", "The slab is bare and stoichiometric. A learned potential (PET-OMat) chose its cut and starting positions, from which r²SCAN relaxed it. A reconstruction may have been missed, and no other thickness was tried."], "structure": {"cell": {"a": 8.295, "b": 8.657, "c": 14.351}, "sites": [["Ca", "8f", 0.25, 0.25, 0.25], ["Ca", "8h", 0, 0.2473, 0], ["Ag", "8i", 0, 0, 0.3334], ["Si", "8i", 0, 0, 0.162], ["Si", "16n", 0.2441, 0, 0.081]], "relaxed_in": "r²SCAN", "starting_structure": "a measured one from the Crystallography Open Database", "slab": {"atoms": 48, "thickness_A": 14.4, "surface_cell": {"a": 8.29, "b": 8.66, "gamma": 90.0}}}, "values": {"surface_energy_J_per_m2": 1.28, "work_function_eV": 2.87, "tensile_surface_stress_averaged_over_directions_N_per_m": -0.3, "outer_atoms_move_out_from_slab_middle_A": {"Ca": -0.3}}, "ground_state": {"method": "r²SCAN", "program": "dft", "energy_above_hull_meV_per_atom": 0, "magnetic_order": "none"}, "notes_on_the_results": {"notes": ["Another cut of this face gives 1.26 J/m², as the mean of its two sides."]}, "run_times": {"this_property": ["The learned potential PET-OMat, first guess at the structure, which DFT may not use (12 atoms): 8 s on 4 vCPUs (Intel Xeon).", "The learned potential PET-OMat, screening and relaxations of candidate slabs, 3 runs (at most 112 atoms): from 35 s (1 face) to 3.2 min (13 faces) on 16 vCPUs (AMD EPYC), summing to 4.6 min.", "r²SCAN relaxation in a fixed cell, 6 runs (cell with vacuum): from 26 s (24 atoms, 49 k-points, 5 steps) to 67 s (48 atoms, 25 k-points, 6 steps) on 16 vCPUs (AMD EPYC), summing to 4.1 min.", "r²SCAN single point, 9 runs: from 19 s (12 atoms, 735 k-points) to 68 s (48 atoms, 49 k-points, cell with vacuum) on 16 vCPUs (AMD EPYC), summing to 5.6 min.", "r²SCAN single point (36 atoms, 49 k-points, cell with vacuum): 86 s on 16 vCPUs (AMD EPYC).", "Together these used 4.2 vCPU-hours.", "These runs were for 6 cuts of its faces together."]}}